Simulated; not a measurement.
{"formula": "LaGaZrO5", "space_group": "C2/c", "property": "elastic stiffness", "method": {"name": "r²SCAN, from the stresses under small strains with the atoms relaxed, at 0 K", "program": "dft", "known_error": "In our tests of r²SCAN on semiconductors and insulators without moments, the bulk modulus was typically 6% from the measured one (167 crystals), and the shear modulus 4%, mostly too high (57)."}, "notes": ["The remaining notes are on the crystal's structure and ground state.", "The gap in r²SCAN is typically 20 to 30% too narrow, by our tests."], "caution": "Some of these results are doubtful; see the notes after them.", "values": {"bulk_modulus_GPa": null, "shear_modulus_GPa": null, "young_modulus_GPa": null, "poisson_ratio": null, "elastically_stable": null, "elastic_constants_GPa": null, "density_g_per_cm3": 5.63}, "structure": {"cell": {"a": 6.886, "b": 9.394, "c": 7.479, "beta": 112.22}, "sites": [["La", "4e", 0, 0.3339, 0.25], ["Ga", "4e", 0, 0.6803, 0.25], ["Zr", "4a", 0, 0, 0], ["O", "4e", 0, 0.0851, 0.25], ["O", "8f", 0.111, 0.2068, 0.6109], ["O", "8f", 0.1817, 0.4455, 0.9234]], "relaxed_in": "r²SCAN", "starting_structure": "a calculated one from the Alexandria database"}, "ground_state": {"method": "r²SCAN", "program": "dft", "energy_above_hull_meV_per_atom": 33, "magnetic_order": "none"}, "notes_on_the_results": {"notes": ["A strain of about 1% moves atoms by up to 0.26 Å, too far for the stresses to be taken as linear in it, so there are no reliable elastic constants. The crystal is very soft along that motion, or unstable. Atoms of the site La move furthest, one of them roughly along c, under the strain ε₅ = −1.5%, ε₆ = +1.5% (x along a and y in the plane of a and b).", "A linear fit to the stresses all the same gives, in GPa, C₁₁ = 184, C₁₂ = 90.2, C₁₃ = 65.4, C₂₂ = 285, C₂₃ = 90.2, C₃₃ = 196, C₄₄ = −47.6, C₅₅ = 76.0, C₆₆ = −66.3, C₁₅ = 52.8, C₂₅ = 9.3, C₃₅ = −0.6, C₄₆ = 128 (atoms relaxed under strains of about 1%, x along a and y in the plane of a and b). By those the crystal would be mechanically unstable, but such a fit can't show that it is. These numbers may be far off, and don't count as results."]}, "run_times": {"this_property": ["r²SCAN relaxation in a fixed cell for the elastic constants, 8 runs (16 atoms, 100 k-points): from 13 s (5 steps) to 34 s (7 steps) on 16 vCPUs (AMD EPYC), summing to 3.1 min."]}}